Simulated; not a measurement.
{"material": "amorphous La₀.₆B₀.₄O₁.₅ on GaN", "family": "amorphous insulators on GaN and silicon carbide", "design": {"channel": "GaN", "host": "La", "guest": "B", "share": 0.4, "nitrogen": 0}, "what": "one periodic stack of amorphous La₀.₆B₀.₄O₁.₅ and GaN(0001), with two interfaces", "formula": "Ga120La25B17H18N120O72", "method": "Quenched from the melt with the learned potential PET-MAD, and partly relaxed in r²SCAN with the channel's inner planes held. The barriers use this stack's line-up, HSE06 edges for the channel, and dielectric-dependent PBE0 edges for the vibrating glass. The channel is two mirrored halves, whose backs are capped with hydrogen and face each other across a gap.", "check_against_measurements": {"summary": "Barriers for holes were compared with 18 photoemission values from three groups, mostly of simple oxides on GaN. A change of insulator within one group's values was 0.63 eV off, against 1.03 eV for predicting no change, but among the metal oxides alone it was hardly better than predicting no change. Barriers for electrons failed the same check (1.6 eV off, no better than no change), and oxynitrides, the interface's own dipole and the other properties are unchecked.", "properties": {"barrier for holes": {"bar": "missed, with an error in a change of 0.63 eV, where 0.5 was allowed and predicting no change gives 1.03", "least_change_taken_as_resolved": "0.65 eV"}}, "failed": {"barrier for electrons": "an error in a change of 1.63 eV, against a bar of 0.50 and 1.60 for predicting no change"}}, "known_limit": "Against 12 measured cases on GaN and SiC, ten of this method's conduction edges were within about 0.8 eV, as often high as low. MgO's was about 3 eV too low, and that of an oxide of Al and Ti 1.5 eV too high. So a change in the barrier for electrons between insulators was no better than predicting none.", "caveats": ["By our own rule, a cell is partly crystallised if its cations' strongest Bragg peak is over half a perfect crystal's. Glassy ones have 0.15 to 0.4 of it, and some lie between.", "The hybrid's gaps of these glasses can miss those of real films by about 2 eV either way. Silica's is 9.9 eV against a measured 8.9 (Afanas'ev and Stesmans, 2000), and MgO's barriers on GaN are 2.3 eV for holes and 0.1 for electrons, against a measured 1.2 and 2.8 (Supardan and colleagues, 2019)."], "against_photoemission": "This very pair wasn't compared. In the check's La₂O₃ on GaN, the barrier for holes is 0.97 eV below one group's measured value. This design may miss by another amount.", "quench_ps": 13.8, "partly_crystallised": false, "strongest_bragg_peak_of_the_cations": 0.165, "barriers_ev": {"electrons": 2.396, "holes": 0.853}, "r2scan_gap_at_one_k_point_ev": 2.303, "largest_force_left_ev_angstrom": 0.149, "structure_from_learned_potential": {"lattice_angstrom": [[9.567, 5.524, 0.0], [-9.567, 5.524, 0.0], [0.0, 0.0, 46.111]], "sites_fractional": [["Ga", 0.9988, 0.5034, 0.6114], ["Ga", 0.1629, 0.8404, 0.6047], ["Ga", 0.9988, 0.9951, 0.6104], ["Ga", 0.1546, 0.3228, 0.6106], ["Ga", 0.3306, 0.664, 0.6], ["Ga", 0.3364, 0.1674, 0.6109], ["Ga", 0.4996, 0.5006, 0.6067], ["Ga", 0.669, 0.8352, 0.6006], ["Ga", 0.49, 0.9923, 0.6103], ["Ga", 0.6646, 0.334, 0.6102], ["Ga", 0.8252, 0.6609, 0.6078], ["Ga", 0.8199, 0.1621, 0.6104], ["N", 0.1666, 0.6704, 0.5944], ["N", 0.333, 0.0025, 0.5936], ["N", 0.1646, 0.1614, 0.5959], ["N", 0.3262, 0.4936, 0.5953], ["N", 0.4996, 0.8314, 0.5938], ["N", 0.5001, 0.3357, 0.5944], ["N", 0.6632, 0.6667, 0.5926], ["N", 0.8362, 0.0023, 0.595], ["N", 0.6553, 0.1614, 0.5952], ["N", 0.833, 0.499, 0.5949], ["N", 0.9893, 0.8277, 0.5936], ["N", 0.9921, 0.3318, 0.5965], ["Ga", 0.1637, 0.6664, 0.5512], ["Ga", 0.3346, 0.002, 0.552], ["Ga", 0.1671, 0.1655, 0.5532], ["Ga", 0.3321, 0.4963, 0.5515], ["Ga", 0.5004, 0.8356, 0.5503], ["Ga", 0.5004, 0.3322, 0.5525], ["Ga", 0.6668, 0.6653, 0.5505], ["Ga", 0.8369, 0.0033, 0.5518], ["Ga", 0.6653, 0.1667, 0.553], ["Ga", 0.833, 0.499, 0.5527], ["Ga", 0.9976, 0.8329, 0.5517], ["Ga", 0.9987, 0.3334, 0.5535], ["N", 0.0, 0.5, 0.5383], ["N", 0.1667, 0.8333, 0.5383], ["N", 0.0, 0.0, 0.5383], ["N", 0.1667, 0.3333, 0.5383], ["N", 0.3333, 0.6667, 0.5383], ["N", 0.3333, 0.1667, 0.5383], ["N", 0.5, 0.5, 0.5383], ["N", 0.6667, 0.8333, 0.5383], ["N", 0.5, 0.0, 0.5383], ["N", 0.6667, 0.3333, 0.5383], ["N", 0.8333, 0.6667, 0.5383], ["N", 0.8333, 0.1667, 0.5383], ["Ga", 0.0, 0.5, 0.4958], ["Ga", 0.1667, 0.8333, 0.4958], ["Ga", 0.0, 0.0, 0.4958], ["Ga", 0.1667, 0.3333, 0.4958], ["Ga", 0.3333, 0.6667, 0.4958], ["Ga", 0.3333, 0.1667, 0.4958], ["Ga", 0.5, 0.5, 0.4958], ["Ga", 0.6667, 0.8333, 0.4958], ["Ga", 0.5, 0.0, 0.4958], ["Ga", 0.6667, 0.3333, 0.4958], ["Ga", 0.8333, 0.6667, 0.4958], ["Ga", 0.8333, 0.1667, 0.4958], ["N", 0.1667, 0.6667, 0.4819], ["N", 0.3333, 1.0, 0.4819], ["N", 0.1667, 0.1667, 0.4819], ["N", 0.3333, 0.5, 0.4819], ["N", 0.5, 0.8333, 0.4819], ["N", 0.5, 0.3333, 0.4819], ["N", 0.6667, 0.6667, 0.4819], ["N", 0.8333, 1.0, 0.4819], ["N", 0.6667, 0.1667, 0.4819], ["N", 0.8333, 0.5, 0.4819], ["N", 0.0, 0.8333, 0.4819], ["N", 1.0, 0.3333, 0.4819], ["Ga", 0.1667, 0.6667, 0.4395], ["Ga", 0.3333, 1.0, 0.4395], ["Ga", 0.1667, 0.1667, 0.4395], ["Ga", 0.3333, 0.5, 0.4395], ["Ga", 0.5, 0.8333, 0.4395], ["Ga", 0.5, 0.3333, 0.4395], ["Ga", 0.6667, 0.6667, 0.4395], ["Ga", 0.8333, 1.0, 0.4395], ["Ga", 0.6667, 0.1667, 0.4395], ["Ga", 0.8333, 0.5, 0.4395], ["Ga", 0.0, 0.8333, 0.4395], ["Ga", 1.0, 0.3333, 0.4395], ["N", 0.0, 0.5, 0.4256], ["N", 0.1667, 0.8333, 0.4256], ["N", 0.0, 0.0, 0.4256], ["N", 0.1667, 0.3333, 0.4256], ["N", 0.3333, 0.6667, 0.4256], ["N", 0.3333, 0.1667, 0.4256], ["N", 0.5, 0.5, 0.4256], ["N", 0.6667, 0.8333, 0.4256], ["N", 0.5, 0.0, 0.4256], ["N", 0.6667, 0.3333, 0.4256], ["N", 0.8333, 0.6667, 0.4256], ["N", 0.8333, 0.1667, 0.4256], ["Ga", 0.0, 0.5, 0.3832], ["Ga", 0.1667, 0.8333, 0.3832], ["Ga", 0.0, 0.0, 0.3832], ["Ga", 0.1667, 0.3333, 0.3832], ["Ga", 0.3333, 0.6667, 0.3832], ["Ga", 0.3333, 0.1667, 0.3832], ["Ga", 0.5, 0.5, 0.3832], ["Ga", 0.6667, 0.8333, 0.3832], ["Ga", 0.5, 0.0, 0.3832], ["Ga", 0.6667, 0.3333, 0.3832], ["Ga", 0.8333, 0.6667, 0.3832], ["Ga", 0.8333, 0.1667, 0.3832], ["N", 0.1667, 0.6667, 0.3693], ["N", 0.3333, 1.0, 0.3693], ["N", 0.1667, 0.1667, 0.3693], ["N", 0.3333, 0.5, 0.3693], ["N", 0.5, 0.8333, 0.3693], ["N", 0.5, 0.3333, 0.3693], ["N", 0.6667, 0.6667, 0.3693], ["N", 0.8333, 1.0, 0.3693], ["N", 0.6667, 0.1667, 0.3693], ["N", 0.8333, 0.5, 0.3693], ["N", 0.0, 0.8333, 0.3693], ["N", 1.0, 0.3333, 0.3693], ["H", 0.3333, 1.0, 0.3472], ["H", 0.1667, 0.1667, 0.3472], ["H", 0.3333, 0.5, 0.3472], ["H", 0.5, 0.8333, 0.3472], ["H", 0.6667, 0.6667, 0.3472], ["H", 0.6667, 0.1667, 0.3472], ["H", 0.8333, 0.5, 0.3472], ["H", 0.0, 0.8333, 0.3472], ["H", 1.0, 0.3333, 0.3472], ["Ga", 0.002, 0.4922, 0.9992], ["Ga", 0.1718, 0.8365, 0.9997], ["Ga", 0.9947, 0.9913, 0.999], ["Ga", 0.1608, 0.3176, 0.9987], ["Ga", 0.3341, 0.6677, 0.0006], ["Ga", 0.342, 0.1676, 0.9985], ["Ga", 0.4979, 0.5051, 0.9958], ["Ga", 0.6649, 0.8488, 0.0041], ["Ga", 0.5182, 0.0019, 0.0037], ["Ga", 0.6755, 0.3397, 0.9996], ["Ga", 0.8312, 0.6674, 0.9988], ["Ga", 0.8188, 0.1501, 0.0039], ["N", 0.1652, 0.6646, 0.0133], ["N", 0.3446, 0.0012, 0.0128], ["N", 0.1682, 0.156, 0.0131], ["N", 0.3271, 0.4935, 0.0121], ["N", 0.4944, 0.8285, 0.0175], ["N", 0.5056, 0.3411, 0.0119], ["N", 0.6641, 0.6736, 0.0118], ["N", 0.839, 0.9987, 0.0168], ["N", 0.6688, 0.1753, 0.0166], ["N", 0.8399, 0.5051, 0.0134], ["N", 0.0011, 0.83, 0.0134], ["N", 0.9937, 0.3209, 0.013], ["Ga", 0.1663, 0.6665, 0.0559], ["Ga", 0.3343, 0.0004, 0.056], ["Ga", 0.1668, 0.165, 0.0556], ["Ga", 0.333, 0.4988, 0.0553], ["Ga", 0.4986, 0.8321, 0.0586], ["Ga", 0.5008, 0.3347, 0.0551], ["Ga", 0.666, 0.6664, 0.0556], ["Ga", 0.8352, 1.0, 0.0583], ["Ga", 0.6669, 0.1687, 0.0581], ["Ga", 0.8347, 0.501, 0.0558], ["Ga", 0.9999, 0.8328, 0.0558], ["Ga", 0.0001, 0.3325, 0.0561], ["N", 0.0, 0.5, 0.0702], ["N", 0.1667, 0.8333, 0.0702], ["N", 0.0, 0.0, 0.0702], ["N", 0.1667, 0.3333, 0.0702], ["N", 0.3333, 0.6667, 0.0702], ["N", 0.3333, 0.1667, 0.0702], ["N", 0.5, 0.5, 0.0702], ["N", 0.6667, 0.8333, 0.0702], ["N", 0.5, 0.0, 0.0702], ["N", 0.6667, 0.3333, 0.0702], ["N", 0.8333, 0.6667, 0.0702], ["N", 0.8333, 0.1667, 0.0702], ["Ga", 0.0, 0.5, 0.1126], ["Ga", 0.1667, 0.8333, 0.1126], ["Ga", 0.0, 0.0, 0.1126], ["Ga", 0.1667, 0.3333, 0.1126], ["Ga", 0.3333, 0.6667, 0.1126], ["Ga", 0.3333, 0.1667, 0.1126], ["Ga", 0.5, 0.5, 0.1126], ["Ga", 0.6667, 0.8333, 0.1126], ["Ga", 0.5, 0.0, 0.1126], ["Ga", 0.6667, 0.3333, 0.1126], ["Ga", 0.8333, 0.6667, 0.1126], ["Ga", 0.8333, 0.1667, 0.1126], ["N", 0.1667, 0.6667, 0.1265], ["N", 0.3333, 1.0, 0.1265], ["N", 0.1667, 0.1667, 0.1265], ["N", 0.3333, 0.5, 0.1265], ["N", 0.5, 0.8333, 0.1265], ["N", 0.5, 0.3333, 0.1265], ["N", 0.6667, 0.6667, 0.1265], ["N", 0.8333, 1.0, 0.1265], ["N", 0.6667, 0.1667, 0.1265], ["N", 0.8333, 0.5, 0.1265], ["N", 0.0, 0.8333, 0.1265], ["N", 1.0, 0.3333, 0.1265], ["Ga", 0.1667, 0.6667, 0.169], ["Ga", 0.3333, 1.0, 0.169], ["Ga", 0.1667, 0.1667, 0.169], ["Ga", 0.3333, 0.5, 0.169], ["Ga", 0.5, 0.8333, 0.169], ["Ga", 0.5, 0.3333, 0.169], ["Ga", 0.6667, 0.6667, 0.169], ["Ga", 0.8333, 1.0, 0.169], ["Ga", 0.6667, 0.1667, 0.169], ["Ga", 0.8333, 0.5, 0.169], ["Ga", 0.0, 0.8333, 0.169], ["Ga", 1.0, 0.3333, 0.169], ["N", 0.0, 0.5, 0.1829], ["N", 0.1667, 0.8333, 0.1829], ["N", 0.0, 0.0, 0.1829], ["N", 0.1667, 0.3333, 0.1829], ["N", 0.3333, 0.6667, 0.1829], ["N", 0.3333, 0.1667, 0.1829], ["N", 0.5, 0.5, 0.1829], ["N", 0.6667, 0.8333, 0.1829], ["N", 0.5, 0.0, 0.1829], ["N", 0.6667, 0.3333, 0.1829], ["N", 0.8333, 0.6667, 0.1829], ["N", 0.8333, 0.1667, 0.1829], ["Ga", 0.0, 0.5, 0.2253], ["Ga", 0.1667, 0.8333, 0.2253], ["Ga", 0.0, 0.0, 0.2253], ["Ga", 0.1667, 0.3333, 0.2253], ["Ga", 0.3333, 0.6667, 0.2253], ["Ga", 0.3333, 0.1667, 0.2253], ["Ga", 0.5, 0.5, 0.2253], ["Ga", 0.6667, 0.8333, 0.2253], ["Ga", 0.5, 0.0, 0.2253], ["Ga", 0.6667, 0.3333, 0.2253], ["Ga", 0.8333, 0.6667, 0.2253], ["Ga", 0.8333, 0.1667, 0.2253], ["N", 0.1667, 0.6667, 0.2392], ["N", 0.3333, 1.0, 0.2392], ["N", 0.1667, 0.1667, 0.2392], ["N", 0.3333, 0.5, 0.2392], ["N", 0.5, 0.8333, 0.2392], ["N", 0.5, 0.3333, 0.2392], ["N", 0.6667, 0.6667, 0.2392], ["N", 0.8333, 1.0, 0.2392], ["N", 0.6667, 0.1667, 0.2392], ["N", 0.8333, 0.5, 0.2392], ["N", 0.0, 0.8333, 0.2392], ["N", 1.0, 0.3333, 0.2392], ["H", 0.3333, 1.0, 0.2613], ["H", 0.1667, 0.1667, 0.2613], ["H", 0.3333, 0.5, 0.2613], ["H", 0.5, 0.8333, 0.2613], ["H", 0.6667, 0.6667, 0.2613], ["H", 0.6667, 0.1667, 0.2613], ["H", 0.8333, 0.5, 0.2613], ["H", 0.0, 0.8333, 0.2613], ["H", 1.0, 0.3333, 0.2613], ["O", 0.0168, 0.8007, 0.6845], ["O", 0.7762, 0.6402, 0.6469], ["B", 0.9713, 0.306, 0.7786], ["O", 0.149, 0.2835, 0.9594], ["O", 0.3449, 0.2736, 0.9006], ["B", 0.8836, 0.4189, 0.8132], ["O", 0.207, 0.6688, 0.9119], ["B", 0.045, 0.8777, 0.6597], ["O", 0.3919, 0.5229, 0.8462], ["O", 0.1617, 0.7978, 0.8616], ["O", 0.1508, 0.8784, 0.6432], ["O", 0.2224, 0.1499, 0.712], ["O", 0.4257, 0.461, 0.7861], ["O", 0.6843, 0.3451, 0.6494], ["B", 0.6477, 0.5771, 0.6608], ["O", 0.359, 0.1687, 0.9586], ["O", 0.6457, 0.5564, 0.6898], ["O", 0.0108, 0.8807, 0.7517], ["O", 0.5824, 0.7293, 0.7319], ["O", 0.3505, 0.9136, 0.7577], ["La", 0.2835, 0.0286, 0.7996], ["O", 0.1277, 0.1241, 0.8794], ["La", 0.3972, 0.8998, 0.9346], ["O", 0.2915, 0.6961, 0.8437], ["O", 0.3883, 0.721, 0.7555], ["La", 0.5663, 0.1433, 0.6777], ["B", 0.4254, 0.9702, 0.7311], ["O", 0.8695, 0.1704, 0.7775], ["B", 0.6509, 0.2965, 0.8032], ["B", 0.2709, 0.198, 0.8764], ["O", 0.0229, 0.4762, 0.9594], ["La", 0.5409, 0.348, 0.9318], ["O", 0.806, 0.3127, 0.88], ["O", 0.0536, 0.8479, 0.9001], ["O", 0.3748, 0.1918, 0.6494], ["B", 0.4438, 0.6716, 0.7341], ["O", 0.642, 0.3926, 0.8744], ["La", 0.2309, 0.7646, 0.6749], ["O", 0.8137, 0.6611, 0.9586], ["O", 0.5824, 0.136, 0.9159], ["O", 0.1821, 0.8577, 0.9597], ["La", 0.9531, 0.1657, 0.8608], ["La", 0.5466, 0.7484, 0.8552], ["O", 0.3291, 0.1665, 0.7575], ["O", 0.71, 0.3356, 0.9606], ["La", 0.8816, 0.7308, 0.859], ["La", 0.8554, 0.4982, 0.685], ["O", 0.3715, 0.7058, 0.9619], ["B", 0.6809, 0.9738, 0.8949], ["B", 0.6787, 0.726, 0.8013], ["O", 0.5657, 0.0344, 0.731], ["O", 0.6782, 0.011, 0.8663], ["B", 0.3044, 0.7747, 0.7649], ["La", 0.1474, 0.0844, 0.9325], ["B", 0.0077, 0.9662, 0.8184], ["La", 0.9333, 0.1873, 0.6832], ["O", 0.9031, 0.9495, 0.8366], ["La", 0.6861, 0.9606, 0.7604], ["La", 0.8309, 0.2482, 0.9317], ["La", 0.3367, 0.3384, 0.6778], ["La", 0.2459, 0.4929, 0.9348], ["B", 0.1764, 0.8788, 0.8867], ["O", 0.0988, 0.0883, 0.8045], ["La", 0.0782, 0.1284, 0.753], ["O", 0.7394, 0.7124, 0.7768], ["O", 0.9245, 0.5391, 0.8279], ["La", 0.2555, 0.5176, 0.8037], ["O", 0.1047, 0.3461, 0.7706], ["O", 0.6639, 0.0, 0.9751], ["O", 0.8048, 0.0352, 0.9099], ["O", 0.1385, 0.3547, 0.7093], ["O", 0.9546, 0.4197, 0.7882], ["O", 0.0495, 0.3487, 0.903], ["B", 0.773, 0.4165, 0.8813], ["O", 0.7581, 0.294, 0.8189], ["O", 0.145, 0.3024, 0.6496], ["O", 0.77, 0.111, 0.6477], ["O", 0.9432, 0.9625, 0.9601], ["O", 0.3527, 0.5568, 0.7177], ["O", 0.9825, 0.9527, 0.6507], ["O", 0.073, 0.3703, 0.8365], ["O", 0.8742, 0.5458, 0.8921], ["O", 0.5621, 0.8581, 0.9059], ["O", 0.8626, 0.0167, 0.7243], ["O", 0.7162, 0.7321, 0.8896], ["La", 0.0046, 0.6589, 0.9372], ["O", 0.6111, 0.8026, 0.803], ["B", 0.3409, 0.185, 0.7279], ["La", 0.5768, 0.4764, 0.7491], ["O", 0.1485, 0.5804, 0.7098], ["O", 0.3767, 0.9368, 0.8358], ["O", 0.7993, 0.2801, 0.6971], ["O", 0.8227, 0.5845, 0.7341], ["O", 0.5212, 0.5345, 0.6463], ["La", 0.0772, 0.5245, 0.8706], ["B", 0.2, 0.4937, 0.7135], ["B", 0.2813, 0.812, 0.8463], ["O", 0.3515, 0.9511, 0.7067], ["O", 0.4399, 0.9295, 0.6477], ["O", 0.3035, 0.9771, 0.896], ["O", 0.4994, 0.5181, 0.9554], ["O", 0.5193, 0.197, 0.8104], ["O", 0.198, 0.7074, 0.783], ["La", 0.4993, 0.4126, 0.8297], ["O", 0.034, 0.5562, 0.6494], ["La", 0.5396, 0.133, 0.8668], ["O", 0.0324, 0.8542, 0.8156], ["La", 0.8426, 0.7955, 0.7162], ["La", 0.952, 0.674, 0.7761], ["La", 0.7195, 0.7891, 0.9362], ["O", 0.6829, 0.6596, 0.8271], ["O", 0.6782, 0.4115, 0.7875], ["O", 0.3388, 0.1897, 0.852], ["O", 0.4704, 0.269, 0.7149]]}, "structure_after_r2scan": {"lattice_angstrom": [[9.567, 5.524, 0.0], [-9.567, 5.524, 0.0], [0.0, 0.0, 46.111]], "sites_fractional": [["Ga", 0.0008, 0.5068, 0.6113], ["Ga", 0.1632, 0.8407, 0.6055], ["Ga", 0.9996, 0.9965, 0.6104], ["Ga", 0.1561, 0.3247, 0.6108], ["Ga", 0.331, 0.6656, 0.6011], ["Ga", 0.3369, 0.1685, 0.6111], ["Ga", 0.5, 0.5015, 0.607], ["Ga", 0.6695, 0.8364, 0.6016], ["Ga", 0.4891, 0.9923, 0.6104], ["Ga", 0.6657, 0.3358, 0.6103], ["Ga", 0.825, 0.6619, 0.6085], ["Ga", 0.8204, 0.1627, 0.6106], ["N", 0.1679, 0.6727, 0.5939], ["N", 0.3326, 0.003, 0.5936], ["N", 0.1651, 0.1627, 0.5958], ["N", 0.3271, 0.4954, 0.5952], ["N", 0.5003, 0.8325, 0.5938], ["N", 0.5009, 0.3371, 0.5943], ["N", 0.6638, 0.6681, 0.5928], ["N", 0.8368, 0.003, 0.5949], ["N", 0.6555, 0.1621, 0.5953], ["N", 0.8337, 0.5011, 0.5948], ["N", 0.9896, 0.8283, 0.5939], ["N", 0.9928, 0.3333, 0.5966], ["Ga", 0.1642, 0.6669, 0.5514], ["Ga", 0.3344, 0.0021, 0.5522], ["Ga", 0.1673, 0.1657, 0.5534], ["Ga", 0.3321, 0.4967, 0.5519], ["Ga", 0.5004, 0.8355, 0.5507], ["Ga", 0.5004, 0.3324, 0.5527], ["Ga", 0.667, 0.6656, 0.5509], ["Ga", 0.8368, 0.0032, 0.552], ["Ga", 0.665, 0.1667, 0.5533], ["Ga", 0.8332, 0.4994, 0.5529], ["Ga", 0.9976, 0.8328, 0.5521], ["Ga", 0.9987, 0.3335, 0.5538], ["N", 0.0, 0.5, 0.5383], ["N", 0.1667, 0.8333, 0.5383], ["N", 0.0, 0.0, 0.5383], ["N", 0.1667, 0.3333, 0.5383], ["N", 0.3333, 0.6667, 0.5383], ["N", 0.3333, 0.1667, 0.5383], ["N", 0.5, 0.5, 0.5383], ["N", 0.6667, 0.8333, 0.5383], ["N", 0.5, 0.0, 0.5383], ["N", 0.6667, 0.3333, 0.5383], ["N", 0.8333, 0.6667, 0.5383], ["N", 0.8333, 0.1667, 0.5383], ["Ga", 0.0, 0.5, 0.4958], ["Ga", 0.1667, 0.8333, 0.4958], ["Ga", 0.0, 0.0, 0.4958], ["Ga", 0.1667, 0.3333, 0.4958], ["Ga", 0.3333, 0.6667, 0.4958], ["Ga", 0.3333, 0.1667, 0.4958], ["Ga", 0.5, 0.5, 0.4958], ["Ga", 0.6667, 0.8333, 0.4958], ["Ga", 0.5, 0.0, 0.4958], ["Ga", 0.6667, 0.3333, 0.4958], ["Ga", 0.8333, 0.6667, 0.4958], ["Ga", 0.8333, 0.1667, 0.4958], ["N", 0.1667, 0.6667, 0.4819], ["N", 0.3333, 1.0, 0.4819], ["N", 0.1667, 0.1667, 0.4819], ["N", 0.3333, 0.5, 0.4819], ["N", 0.5, 0.8333, 0.4819], ["N", 0.5, 0.3333, 0.4819], ["N", 0.6667, 0.6667, 0.4819], ["N", 0.8333, 1.0, 0.4819], ["N", 0.6667, 0.1667, 0.4819], ["N", 0.8333, 0.5, 0.4819], ["N", 0.0, 0.8333, 0.4819], ["N", 1.0, 0.3333, 0.4819], ["Ga", 0.1667, 0.6667, 0.4395], ["Ga", 0.3333, 1.0, 0.4395], ["Ga", 0.1667, 0.1667, 0.4395], ["Ga", 0.3333, 0.5, 0.4395], ["Ga", 0.5, 0.8333, 0.4395], ["Ga", 0.5, 0.3333, 0.4395], ["Ga", 0.6667, 0.6667, 0.4395], ["Ga", 0.8333, 1.0, 0.4395], ["Ga", 0.6667, 0.1667, 0.4395], ["Ga", 0.8333, 0.5, 0.4395], ["Ga", 0.0, 0.8333, 0.4395], ["Ga", 1.0, 0.3333, 0.4395], ["N", 0.0, 0.5, 0.4256], ["N", 0.1667, 0.8333, 0.4256], ["N", 0.0, 0.0, 0.4256], ["N", 0.1667, 0.3333, 0.4256], ["N", 0.3333, 0.6667, 0.4256], ["N", 0.3333, 0.1667, 0.4256], ["N", 0.5, 0.5, 0.4256], ["N", 0.6667, 0.8333, 0.4256], ["N", 0.5, 0.0, 0.4256], ["N", 0.6667, 0.3333, 0.4256], ["N", 0.8333, 0.6667, 0.4256], ["N", 0.8333, 0.1667, 0.4256], ["Ga", 0.0, 0.5, 0.3832], ["Ga", 0.1667, 0.8333, 0.3832], ["Ga", 0.0, 0.0, 0.3832], ["Ga", 0.1667, 0.3333, 0.3832], ["Ga", 0.3333, 0.6667, 0.3832], ["Ga", 0.3333, 0.1667, 0.3832], ["Ga", 0.5, 0.5, 0.3832], ["Ga", 0.6667, 0.8333, 0.3832], ["Ga", 0.5, 0.0, 0.3832], ["Ga", 0.6667, 0.3333, 0.3832], ["Ga", 0.8333, 0.6667, 0.3832], ["Ga", 0.8333, 0.1667, 0.3832], ["N", 0.1667, 0.6667, 0.3693], ["N", 0.3333, 1.0, 0.3693], ["N", 0.1667, 0.1667, 0.3693], ["N", 0.3333, 0.5, 0.3693], ["N", 0.5, 0.8333, 0.3693], ["N", 0.5, 0.3333, 0.3693], ["N", 0.6667, 0.6667, 0.3693], ["N", 0.8333, 1.0, 0.3693], ["N", 0.6667, 0.1667, 0.3693], ["N", 0.8333, 0.5, 0.3693], ["N", 0.0, 0.8333, 0.3693], ["N", 1.0, 0.3333, 0.3693], ["H", 0.3333, 1.0, 0.3472], ["H", 0.1667, 0.1667, 0.3472], ["H", 0.3333, 0.5, 0.3472], ["H", 0.5, 0.8333, 0.3472], ["H", 0.6667, 0.6667, 0.3472], ["H", 0.6667, 0.1667, 0.3472], ["H", 0.8333, 0.5, 0.3472], ["H", 0.0, 0.8333, 0.3472], ["H", 1.0, 0.3333, 0.3472], ["Ga", 0.0036, 0.4937, 0.9989], ["Ga", 0.175, 0.8386, 0.9996], ["Ga", 0.9975, 0.993, 0.9988], ["Ga", 0.1623, 0.3192, 0.9985], ["Ga", 0.3366, 0.6691, 0.0005], ["Ga", 0.3446, 0.1694, 0.9985], ["Ga", 0.4996, 0.5056, 0.996], ["Ga", 0.6655, 0.8492, 0.0036], ["Ga", 0.5192, 0.0026, 0.0039], ["Ga", 0.6778, 0.3399, 0.9998], ["Ga", 0.8334, 0.6682, 0.9983], ["Ga", 0.8198, 0.1501, 0.0035], ["N", 0.1675, 0.666, 0.0133], ["N", 0.3464, 0.0031, 0.0131], ["N", 0.1703, 0.1577, 0.0131], ["N", 0.3289, 0.4946, 0.0123], ["N", 0.4964, 0.83, 0.0177], ["N", 0.5082, 0.3422, 0.0122], ["N", 0.6663, 0.6746, 0.0116], ["N", 0.8404, 0.9988, 0.0166], ["N", 0.6706, 0.175, 0.0168], ["N", 0.8418, 0.5063, 0.0136], ["N", 0.0033, 0.8311, 0.0134], ["N", 0.9948, 0.3218, 0.0128], ["Ga", 0.1665, 0.6667, 0.0556], ["Ga", 0.3345, 0.0006, 0.0559], ["Ga", 0.167, 0.1651, 0.0554], ["Ga", 0.333, 0.4989, 0.0551], ["Ga", 0.4988, 0.8322, 0.0585], ["Ga", 0.5012, 0.335, 0.055], ["Ga", 0.6663, 0.6668, 0.0552], ["Ga", 0.8353, 1.0, 0.0579], ["Ga", 0.6671, 0.1687, 0.0581], ["Ga", 0.8351, 0.5014, 0.0557], ["Ga", 0.0001, 0.8328, 0.0555], ["Ga", 0.0, 0.3324, 0.0558], ["N", 0.0, 0.5, 0.0702], ["N", 0.1667, 0.8333, 0.0702], ["N", 0.0, 0.0, 0.0702], ["N", 0.1667, 0.3333, 0.0702], ["N", 0.3333, 0.6667, 0.0702], ["N", 0.3333, 0.1667, 0.0702], ["N", 0.5, 0.5, 0.0702], ["N", 0.6667, 0.8333, 0.0702], ["N", 0.5, 0.0, 0.0702], ["N", 0.6667, 0.3333, 0.0702], ["N", 0.8333, 0.6667, 0.0702], ["N", 0.8333, 0.1667, 0.0702], ["Ga", 0.0, 0.5, 0.1126], ["Ga", 0.1667, 0.8333, 0.1126], ["Ga", 0.0, 0.0, 0.1126], ["Ga", 0.1667, 0.3333, 0.1126], ["Ga", 0.3333, 0.6667, 0.1126], ["Ga", 0.3333, 0.1667, 0.1126], ["Ga", 0.5, 0.5, 0.1126], ["Ga", 0.6667, 0.8333, 0.1126], ["Ga", 0.5, 0.0, 0.1126], ["Ga", 0.6667, 0.3333, 0.1126], ["Ga", 0.8333, 0.6667, 0.1126], ["Ga", 0.8333, 0.1667, 0.1126], ["N", 0.1667, 0.6667, 0.1265], ["N", 0.3333, 1.0, 0.1265], ["N", 0.1667, 0.1667, 0.1265], ["N", 0.3333, 0.5, 0.1265], ["N", 0.5, 0.8333, 0.1265], ["N", 0.5, 0.3333, 0.1265], ["N", 0.6667, 0.6667, 0.1265], ["N", 0.8333, 1.0, 0.1265], ["N", 0.6667, 0.1667, 0.1265], ["N", 0.8333, 0.5, 0.1265], ["N", 0.0, 0.8333, 0.1265], ["N", 1.0, 0.3333, 0.1265], ["Ga", 0.1667, 0.6667, 0.169], ["Ga", 0.3333, 1.0, 0.169], ["Ga", 0.1667, 0.1667, 0.169], ["Ga", 0.3333, 0.5, 0.169], ["Ga", 0.5, 0.8333, 0.169], ["Ga", 0.5, 0.3333, 0.169], ["Ga", 0.6667, 0.6667, 0.169], ["Ga", 0.8333, 1.0, 0.169], ["Ga", 0.6667, 0.1667, 0.169], ["Ga", 0.8333, 0.5, 0.169], ["Ga", 0.0, 0.8333, 0.169], ["Ga", 1.0, 0.3333, 0.169], ["N", 0.0, 0.5, 0.1829], ["N", 0.1667, 0.8333, 0.1829], ["N", 0.0, 0.0, 0.1829], ["N", 0.1667, 0.3333, 0.1829], ["N", 0.3333, 0.6667, 0.1829], ["N", 0.3333, 0.1667, 0.1829], ["N", 0.5, 0.5, 0.1829], ["N", 0.6667, 0.8333, 0.1829], ["N", 0.5, 0.0, 0.1829], ["N", 0.6667, 0.3333, 0.1829], ["N", 0.8333, 0.6667, 0.1829], ["N", 0.8333, 0.1667, 0.1829], ["Ga", 0.0, 0.5, 0.2253], ["Ga", 0.1667, 0.8333, 0.2253], ["Ga", 0.0, 0.0, 0.2253], ["Ga", 0.1667, 0.3333, 0.2253], ["Ga", 0.3333, 0.6667, 0.2253], ["Ga", 0.3333, 0.1667, 0.2253], ["Ga", 0.5, 0.5, 0.2253], ["Ga", 0.6667, 0.8333, 0.2253], ["Ga", 0.5, 0.0, 0.2253], ["Ga", 0.6667, 0.3333, 0.2253], ["Ga", 0.8333, 0.6667, 0.2253], ["Ga", 0.8333, 0.1667, 0.2253], ["N", 0.1667, 0.6667, 0.2392], ["N", 0.3333, 1.0, 0.2392], ["N", 0.1667, 0.1667, 0.2392], ["N", 0.3333, 0.5, 0.2392], ["N", 0.5, 0.8333, 0.2392], ["N", 0.5, 0.3333, 0.2392], ["N", 0.6667, 0.6667, 0.2392], ["N", 0.8333, 1.0, 0.2392], ["N", 0.6667, 0.1667, 0.2392], ["N", 0.8333, 0.5, 0.2392], ["N", 0.0, 0.8333, 0.2392], ["N", 1.0, 0.3333, 0.2392], ["H", 0.3333, 1.0, 0.2613], ["H", 0.1667, 0.1667, 0.2613], ["H", 0.3333, 0.5, 0.2613], ["H", 0.5, 0.8333, 0.2613], ["H", 0.6667, 0.6667, 0.2613], ["H", 0.6667, 0.1667, 0.2613], ["H", 0.8333, 0.5, 0.2613], ["H", 0.0, 0.8333, 0.2613], ["H", 1.0, 0.3333, 0.2613], ["O", 0.0187, 0.8089, 0.6849], ["O", 0.7766, 0.6448, 0.6475], ["B", 0.9896, 0.3188, 0.7789], ["O", 0.1517, 0.287, 0.9594], ["O", 0.3556, 0.2872, 0.9015], ["B", 0.9002, 0.4288, 0.8132], ["O", 0.2205, 0.6757, 0.9121], ["B", 0.0469, 0.8847, 0.66], ["O", 0.4136, 0.5335, 0.8458], ["O", 0.1771, 0.8056, 0.8613], ["O", 0.1533, 0.8856, 0.6435], ["O", 0.231, 0.1491, 0.7117], ["O", 0.439, 0.4589, 0.7859], ["O", 0.6891, 0.3509, 0.6492], ["B", 0.6472, 0.5806, 0.6613], ["O", 0.3662, 0.1738, 0.9589], ["O", 0.6419, 0.5606, 0.6904], ["O", 0.0119, 0.8841, 0.7514], ["O", 0.5685, 0.7615, 0.7317], ["O", 0.431, 0.933, 0.761], ["La", 0.2986, 0.026, 0.799], ["O", 0.1431, 0.1335, 0.8794], ["La", 0.4097, 0.9028, 0.9337], ["O", 0.3024, 0.6996, 0.8424], ["O", 0.3461, 0.6877, 0.7559], ["La", 0.5784, 0.1479, 0.677], ["B", 0.4666, 0.9849, 0.7319], ["O", 0.8861, 0.1837, 0.7786], ["B", 0.6675, 0.3011, 0.8036], ["B", 0.2867, 0.21, 0.8768], ["O", 0.0284, 0.4815, 0.9594], ["La", 0.5505, 0.3531, 0.9321], ["O", 0.8187, 0.3207, 0.8799], ["O", 0.0672, 0.856, 0.8995], ["O", 0.3771, 0.1957, 0.6493], ["B", 0.4309, 0.6799, 0.7331], ["O", 0.6568, 0.4033, 0.8745], ["La", 0.234, 0.7768, 0.6772], ["O", 0.8201, 0.6625, 0.9583], ["O", 0.5954, 0.141, 0.9158], ["O", 0.1924, 0.8631, 0.9598], ["La", 0.9678, 0.173, 0.8602], ["La", 0.567, 0.7615, 0.8533], ["O", 0.3418, 0.1592, 0.7564], ["O", 0.7142, 0.3342, 0.9613], ["La", 0.8972, 0.7378, 0.8579], ["La", 0.8657, 0.5065, 0.685], ["O", 0.3806, 0.7084, 0.9623], ["B", 0.6941, 0.9814, 0.8944], ["B", 0.6853, 0.7289, 0.7983], ["O", 0.6035, 0.0699, 0.7272], ["O", 0.6953, 0.0209, 0.866], ["B", 0.3252, 0.7935, 0.766], ["La", 0.1581, 0.0903, 0.9319], ["B", 0.0231, 0.9739, 0.8177], ["La", 0.9408, 0.1902, 0.6832], ["O", 0.9189, 0.96, 0.8358], ["La", 0.6995, 0.9803, 0.7611], ["La", 0.8422, 0.2551, 0.9309], ["La", 0.3425, 0.3425, 0.6785], ["La", 0.2569, 0.4953, 0.9344], ["B", 0.1906, 0.8871, 0.8862], ["O", 0.1176, 0.0944, 0.8038], ["La", 0.0906, 0.1336, 0.753], ["O", 0.7373, 0.7121, 0.7728], ["O", 0.9367, 0.5473, 0.8282], ["La", 0.2762, 0.5208, 0.8037], ["O", 0.1211, 0.3552, 0.7706], ["O", 0.6654, 0.9992, 0.9749], ["O", 0.8166, 0.0417, 0.9101], ["O", 0.1474, 0.3568, 0.7094], ["O", 0.9746, 0.4343, 0.7883], ["O", 0.0626, 0.3565, 0.9028], ["B", 0.787, 0.4254, 0.8814], ["O", 0.7768, 0.302, 0.8189], ["O", 0.1507, 0.3077, 0.6496], ["O", 0.7711, 0.1096, 0.6478], ["O", 0.9533, 0.968, 0.9598], ["O", 0.3527, 0.573, 0.7136], ["O", 0.9832, 0.9583, 0.6507], ["O", 0.0887, 0.3778, 0.8365], ["O", 0.8888, 0.5537, 0.8924], ["O", 0.5745, 0.8648, 0.9048], ["O", 0.8747, 0.0255, 0.7248], ["O", 0.7322, 0.7427, 0.8884], ["La", 0.0179, 0.6675, 0.9367], ["O", 0.6172, 0.8051, 0.8009], ["B", 0.3501, 0.1815, 0.7269], ["La", 0.5852, 0.4653, 0.7492], ["O", 0.1354, 0.5723, 0.7073], ["O", 0.3964, 0.9428, 0.8367], ["O", 0.8147, 0.2906, 0.6952], ["O", 0.83, 0.5865, 0.7334], ["O", 0.5216, 0.5375, 0.6463], ["La", 0.0913, 0.5324, 0.8702], ["B", 0.1996, 0.4967, 0.7113], ["B", 0.2962, 0.8175, 0.8461], ["O", 0.3682, 0.9431, 0.7112], ["O", 0.4397, 0.9305, 0.6478], ["O", 0.3169, 0.9848, 0.8961], ["O", 0.5005, 0.515, 0.9558], ["O", 0.5358, 0.2019, 0.811], ["O", 0.217, 0.7708, 0.7825], ["La", 0.5194, 0.4204, 0.8302], ["O", 0.0417, 0.5685, 0.6484], ["La", 0.5541, 0.1417, 0.8666], ["O", 0.043, 0.8592, 0.8149], ["La", 0.839, 0.7981, 0.7173], ["La", 0.9589, 0.6801, 0.7758], ["La", 0.7346, 0.799, 0.9348], ["O", 0.7021, 0.6705, 0.8242], ["O", 0.6933, 0.4153, 0.7876], ["O", 0.3579, 0.2018, 0.8532], ["O", 0.4784, 0.2676, 0.7136]]}, "definitions": "The barrier for holes is the channel's valence edge less the insulator's, and that for electrons is the insulator's conduction edge less the channel's. By our own rule, the glass's valence edge passes over one filled level for every 20 anions, which in oxides usually puts it 0.2 to 0.7 eV under the highest, and with nitrogen can put it further. Its conduction edge passes over up to as many empty levels that are spread over fewer than ten atoms.", "run_times": ["r²SCAN and HSE06 on the channel's crystal (4 atoms): 11 s on 16 vCPUs (Intel Xeon).", "melt, quench and vibrations of the glass with PET-MAD, 6 runs (100 atoms): 2,052 to 2,520 s each on 4 vCPUs (AMD EPYC).", "r²SCAN relaxation of the glass in the DFT code, 6 runs (100 atoms): 241 to 827 s each on 16 vCPUs (AMD EPYC).", "levels of the glass in the DFT code, once with HSE06 and twice with dielectric-dependent PBE0, 6 runs (100 atoms): 228 to 467 s each on 16 vCPUs (AMD EPYC).", "melt and quench of the insulator on the channel with PET-MAD, 10 runs (282 atoms): 700 to 1,609 s each on 16 vCPUs (AMD EPYC, Intel Xeon).", "r²SCAN relaxation of the stack in the DFT code, 10 runs (372 atoms): 352 to 2,096 s each on 16 vCPUs (AMD EPYC, Intel Xeon)."]}